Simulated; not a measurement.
{"formula": "C26H22Bi2Br6S4", "space_group": "P-1", "property": "band gap under pressure", "method": {"name": "r²SCAN+rVV10, from cells of slightly less and more volume with the shape and atoms relaxed, at 0 K", "program": "dft", "known_error": "In our tests of r²SCAN on nine mostly stiff crystals without moments, the gap's dE/d ln V was on average 1.0 eV from the measured one and its dE/dP 7 meV per GPa, though a soft crystal's error per GPa can be many times that."}, "notes": ["Its molecules, chains or layers are only weakly bound to one another, so the modulus, and any slope per GPa, is rough.", "The slopes leave out spin–orbit coupling, which can change them.", "The remaining notes are on the crystal's structure and ground state.", "Without spin–orbit coupling, the gap in r²SCAN+rVV10 of a compound of Pb, Bi or Po can be far wider than the real one, as it is in PbTe and Bi₂Te₃.", "With spin–orbit coupling a gap in r²SCAN+rVV10 is usually too narrow, so it needn't be nearer the real one than the gap without."], "caution": "Some of these results are doubtful; see the notes after them.", "structure": {"cell": {"a": 6.835, "b": 9.502, "c": 13.503, "alpha": 78.51, "beta": 89.01, "gamma": 71.33}, "sites": [["C", "2i", 0.0641, 0.4582, 0.1022], ["C", "2i", 0.1005, 0.0164, 0.1581], ["C", "2i", 0.0886, 0.5894, 0.9316], ["C", "2i", 0.1082, 0.1956, 0.7976], ["C", "2i", 0.1545, 0.5495, 0.0344], ["C", "2i", 0.1714, 0.308, 0.7339], ["C", "2i", 0.2054, 0.5241, 0.3726], ["C", "2i", 0.1936, 0.1393, 0.896], ["C", "2i", 0.3051, 0.6032, 0.0692], ["C", "2i", 0.3255, 0.3556, 0.7672], ["C", "2i", 0.3441, 0.1895, 0.9302], ["C", "2i", 0.4151, 0.2965, 0.8659], ["C", "2i", 0.4324, 0.6514, 0.0994], ["Bi", "2i", 0.2332, 1.0066, 0.5958], ["H", "2i", 0.0489, 0.902, 0.8715], ["H", "2i", 0.1137, 0.4266, 0.1816], ["H", "2i", 0.1626, 0.6553, 0.8783], ["H", "2i", 0.1883, 0.9641, 0.0993], ["H", "2i", 0.144, 0.0547, 0.946], ["H", "2i", 0.1904, 0.0718, 0.1929], ["H", "2i", 0.23, 0.4028, 0.3857], ["H", "2i", 0.2449, 0.5648, 0.2963], ["H", "2i", 0.2991, 0.548, 0.4274], ["H", "2i", 0.3727, 0.4422, 0.7175], ["H", "2i", 0.4078, 0.1469, 1.0075], ["S", "2i", 0.0709, 0.8691, 0.2566], ["S", "2i", 0.0653, 0.3785, 0.6083], ["Br", "2i", 0.0054, 0.8073, 0.6082], ["Br", "2i", 0.4569, 0.8295, 0.4587], ["Br", "2i", 0.4633, 0.8251, 0.7614]], "relaxed_in": "r²SCAN+rVV10", "starting_structure": "a measured one from the Crystallography Open Database"}, "values": {"gap_slope_with_pressure_meV_per_GPa": -43.2, "gap_slope_with_log_volume_eV": 0.46, "least_direct_gap_slope_with_log_volume_eV": 0.86, "hydrostatic_bulk_modulus_GPa": 10.7}, "ground_state": {"method": "r²SCAN+rVV10", "program": "dft", "energy_above_hull_meV_per_atom": 176, "band_gap_eV": 2.18, "band_gap_with_spin_orbit_eV": 1.62, "magnetic_order": "none"}, "notes_on_the_results": {"notes": ["With 2% less and more volume (steps of 0.02 in ln V), and the shape and atoms relaxed, the pressure changes by +0.24 and −0.19 GPa, which is a bulk modulus of 10.7 GPa. Each 1% of volume changes a by 0.35%, b by 0.41% and c by 0.21%, and the angles too.", "The r²SCAN+rVV10 gap changes by −10 meV when squeezed and by +9 meV when stretched, so dE/d ln V is 0.46 eV and dE/dP is −43.2 meV per GPa.", "The least direct gap changes by −17 meV when squeezed and by +17 meV when stretched, so its dE/d ln V is 0.86 eV and its dE/dP is −80.9 meV per GPa.", "A slope of under 1 eV in the volume is within the method's error, so even its sign is unsure."]}, "run_times": {"this_property": ["r²SCAN+rVV10 relaxation in a fixed cell, 11 runs (60 atoms, 64 k-points): from 41 s (1 step) to 3.2 min (10 steps) on 16 vCPUs (AMD EPYC), summing to 25 min.", "r²SCAN+rVV10 single point with band energies, 3 runs (60 atoms, 18 k-points, bands at 54 k-points): 28 to 30 s each on 16 vCPUs (AMD EPYC), summing to 87 s.", "Together these used 7.1 vCPU-hours."]}}